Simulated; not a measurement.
{"formula": "TiRh6Al", "space_group": "P4/mmm", "property": "relaxed structure and formation energy", "method": {"name": "r²SCAN", "program": "dft", "known_error": "On alloys and other crystals with few anions or none in our tests, it missed measured formation enthalpies by 0.05 eV per atom and volumes by 1.5% on average. Its competing phases and elements may have used any of our builds. Put on one zero, their energies agreed within 0.13 meV per atom in nine of ten, but about one magnetic run in fifty ended in another state."}, "notes": ["A learned potential took the relaxation's first steps, and DFT finished it. No distortion of lower symmetry was looked for, except any that an order of spins or orbitals brings, so the crystal may be unstable against one.", "The hull is built from a list of measured and predicted phases of these elements, in the same method. Most of those were relaxed by a learned potential and then loosely by DFT, which in a few left the potential's cell as it was.", "In our tests the cohesive energies of 22 transition metals missed by 0.4 eV per atom on average, and a compound carries its elements' errors in proportion.", "The states at the Fermi level are averaged over about 0.1 eV.", "A label such as Rh1 counts that element's sites, in the structure's order.", "The formation energy is relative to ω-Ti (lower in r²SCAN than its usual form), fcc Rh and fcc Al.", "Our list of phases has no other structure of this formula, so none was compared."], "structure": {"cell": {"a": 5.388, "c": 3.805}, "sites": [["Ti", "1a", 0, 0, 0], ["Rh", "2f", 0, 0.5, 0], ["Rh", "4k", 0.2522, 0.2522, 0.5], ["Al", "1c", 0.5, 0.5, 0]], "relaxed_in": "r²SCAN", "before_relaxation": {"source": "a calculated one from the Alexandria database", "space_group": "P4/mmm", "cell": {"a": 5.446, "c": 3.831}, "sites": [["Ti", "1a", 0, 0, 0], ["Rh", "2f", 0, 0.5, 0], ["Rh", "4k", 0.2524, 0.2524, 0.5], ["Al", "1c", 0.5, 0.5, 0]]}}, "values": {"formation_energy_eV_per_atom": -0.594, "energy_above_hull_meV_per_atom": 42, "cohesive_energy_eV_per_atom": 5.71, "band_gap_eV": 0.0, "states_at_fermi_level_per_eV_per_atom": 0.8, "unenhanced_sommerfeld_coefficient_mJ_per_K2_per_mol_of_atoms": 1.88, "density_g_per_cm3": 10.41, "volume_Å3_per_atom": 13.81, "magnetic_order": "none", "dimensions_of_bonding": 3, "is_polar": false, "nearest_neighbours_Å": {"Rh–Rh": 2.67, "Rh–Al": 2.68, "Ti–Rh": 2.69}, "neighbours": {"Ti": "12 Rh (4 at 2.69 and 8 at 2.70 Å) [cuboctahedron]", "Rh1": "8 Rh at 2.69 Å, 2 Ti at 2.69 Å and 2 Al at 2.69 Å [cuboctahedron]", "Rh2": "8 Rh (2 at 2.67, 4 at 2.69 and 2 at 2.72 Å), 2 Al at 2.68 Å and 2 Ti at 2.70 Å [cuboctahedron]", "Al": "12 Rh (8 at 2.68 and 4 at 2.69 Å) [cuboctahedron]"}, "shortest_distances_of_other_pairs_Å": {"Ti–Ti": 3.81, "Al–Al": 3.81, "Ti–Al": 3.81}, "lowest_mixture_of_other_formulas": [{"formula": "TiRh7", "space_group": "Fm-3m", "share_of_atoms": 0.5, "formation_energy_eV_per_atom": -0.354, "structure_is_from": "Alexandria"}, {"formula": "RhAl", "space_group": "Pm-3m", "share_of_atoms": 0.25, "formation_energy_eV_per_atom": -1.167, "structure_is_from": "the Materials Project"}, {"formula": "TiRh3", "space_group": "Pm-3m", "share_of_atoms": 0.25, "formation_energy_eV_per_atom": -0.671, "structure_is_from": "the Materials Project"}], "energy_above_that_mixture_meV_per_atom": 42}, "notes_on_the_results": {"notes": ["No lower state came from starting with parallel spins."]}, "run_times": {"relaxation_and_ground_state": ["The learned potential PET-MAD, first guess at the structure, which DFT may not use (8 atoms): 13 s on 4 vCPUs (AMD EPYC).", "r²SCAN single point, 5 runs (8 atoms): from 7 s (300 k-points, light settings) to 12 s (784 k-points) on 4 vCPUs (AMD EPYC), summing to 49 s.", "r²SCAN relaxation (8 atoms, 350 k-points, 6 steps): 16 s on 4 vCPUs (AMD EPYC).", "r²SCAN relaxation (8 atoms, 784 k-points, 4 steps): 9 s on 16 vCPUs (AMD EPYC).", "r²SCAN single point with band energies (8 atoms, 384 k-points, bands at 198 k-points): 16 s on 4 vCPUs (AMD EPYC).", "Together these used 8.7 vCPU-minutes."]}}